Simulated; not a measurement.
{"formula": "BiSbS3", "space_group": "Pnma", "property": "shifts of the vibrations at Γ with pressure", "method": {"name": "harmonic modes at Γ, from force constants by displacements in r²SCAN+rVV10, in cells with 2% less and more volume, with the shape and atoms relaxed", "program": "The DFT code, with our own scripts for the modes and their slopes", "known_error": "In our tests on 14 insulators without moments, half of 62 measured slopes, all under 10 cm⁻¹ per GPa, were met within 0.4, and nine in ten within 1.1."}, "notes": ["A Grüneisen parameter is −d ln ν/d ln V, and a slope is that times the frequency over the bulk modulus, both at zero pressure and 0 K.", "Under 50 cm⁻¹ neither a Grüneisen parameter nor a slope counts as a value, since a small error in the forces can change them much.", "In our tests, two codes' Grüneisen parameters differed by up to 0.15 for lines above 170 cm⁻¹, and mostly by up to 0.4 for those from 90 to 150, and none under 90 was compared. For a line near 90 cm⁻¹ that pressure softens fast, they were −5.9 and −4.4.", "Polar modes are taken at their transverse frequencies.", "The vibrations are calculated without spin–orbit coupling, which can shift them with such heavy atoms.", "The remaining notes are on the crystal's structure and ground state.", "Without spin–orbit coupling, the gap in r²SCAN+rVV10 of a compound of Pb, Bi or Po can be far wider than the real one, as it is in PbTe and Bi₂Te₃.", "With spin–orbit coupling a gap in r²SCAN+rVV10 is usually too narrow, so it needn't be nearer the real one than the gap without."], "caution": "Some of these results are doubtful; see the notes after them.", "structure": {"cell": {"a": 10.571, "b": 3.935, "c": 12.783}, "sites": [["Bi", "4c", 0.1668, 0.25, 0.0334], ["Sb", "4c", 0.0325, 0.25, 0.6404], ["S", "4c", 0.1383, 0.25, 0.4653], ["S", "4c", 0.3216, 0.25, 0.2059], ["S", "4c", 0.4641, 0.25, 0.6245]], "relaxed_in": "r²SCAN+rVV10", "starting_structure": "a calculated one from the Alexandria database"}, "values": {"highest_mode_slope_cm-1_per_GPa": -4.5, "highest_mode_gruneisen_parameter": -0.4, "least_gruneisen_parameter_of_modes_from_50_cm-1": -1.12, "modes": [{"frequency_cm-1": 13, "symmetry": "Au", "allowed_in": "neither Raman nor infrared", "gruneisen_parameter": null, "slope_cm-1_per_GPa": null, "kinetic_energy_and_motion": "Bi 54%, Sb 25%, S 20%"}, {"frequency_cm-1": 16, "symmetry": "B1u", "allowed_in": "infrared", "gruneisen_parameter": null, "slope_cm-1_per_GPa": null, "kinetic_energy_and_motion": "Bi 51%, Sb 29%, S 20%"}, {"frequency_cm-1": 35, "symmetry": "B2g", "allowed_in": "Raman", "gruneisen_parameter": null, "slope_cm-1_per_GPa": null, "kinetic_energy_and_motion": "Bi 75%"}, {"frequency_cm-1": 42, "symmetry": "B3u", "allowed_in": "infrared", "gruneisen_parameter": null, "slope_cm-1_per_GPa": null, "kinetic_energy_and_motion": "Bi 80%, S 18%"}, {"frequency_cm-1": 43, "symmetry": "Ag", "allowed_in": "Raman", "gruneisen_parameter": null, "slope_cm-1_per_GPa": null, "kinetic_energy_and_motion": "Bi 81%"}, {"frequency_cm-1": 46, "symmetry": "B1g", "allowed_in": "Raman", "gruneisen_parameter": null, "slope_cm-1_per_GPa": null, "kinetic_energy_and_motion": "Bi 48%, Sb 44%"}, {"frequency_cm-1": 49, "symmetry": "B3g", "allowed_in": "Raman", "gruneisen_parameter": null, "slope_cm-1_per_GPa": null, "kinetic_energy_and_motion": "Bi 64%, Sb 29%"}, {"frequency_cm-1": 52, "symmetry": "B3u", "allowed_in": "infrared", "gruneisen_parameter": 2.5, "slope_cm-1_per_GPa": 4.7, "kinetic_energy_and_motion": "Sb 78%, S 17%"}, {"frequency_cm-1": 54, "symmetry": "B1g", "allowed_in": "Raman", "gruneisen_parameter": 1.0, "slope_cm-1_per_GPa": 2.0, "kinetic_energy_and_motion": "Sb 51%, Bi 46%"}, {"frequency_cm-1": 55, "symmetry": "B3g", "allowed_in": "Raman", "gruneisen_parameter": 1.5, "slope_cm-1_per_GPa": 2.9, "kinetic_energy_and_motion": "Sb 67%, Bi 29%"}, {"frequency_cm-1": 56, "symmetry": "Au", "allowed_in": "neither Raman nor infrared", "gruneisen_parameter": 1.3, "slope_cm-1_per_GPa": 2.7, "kinetic_energy_and_motion": "Sb 63%, Bi 31%"}, {"frequency_cm-1": 56, "symmetry": "B2u", "allowed_in": "infrared", "gruneisen_parameter": 1.2, "slope_cm-1_per_GPa": 2.5, "kinetic_energy_and_motion": "Sb 57%, Bi 37%"}, {"frequency_cm-1": 58, "symmetry": "B1u", "allowed_in": "infrared", "gruneisen_parameter": 3.3, "slope_cm-1_per_GPa": 6.9, "kinetic_energy_and_motion": "Sb 51%, Bi 34%, S 15%"}, {"frequency_cm-1": 62, "symmetry": "Ag", "allowed_in": "Raman", "gruneisen_parameter": 0.5, "slope_cm-1_per_GPa": 1.1, "kinetic_energy_and_motion": "Sb 48%, Bi 38%"}, {"frequency_cm-1": 71, "symmetry": "B2g", "allowed_in": "Raman", "gruneisen_parameter": 2.3, "slope_cm-1_per_GPa": 5.8, "kinetic_energy_and_motion": "Sb 51%, Bi 28%, S 21%"}, {"frequency_cm-1": 86, "symmetry": "Ag", "allowed_in": "Raman", "gruneisen_parameter": 1.1, "slope_cm-1_per_GPa": 3.5, "kinetic_energy_and_motion": "Sb 71%, S 24%"}, {"frequency_cm-1": 90, "symmetry": "B1u", "allowed_in": "infrared", "gruneisen_parameter": 1.6, "slope_cm-1_per_GPa": 5.1, "kinetic_energy_and_motion": "Bi 44%, Sb 29%, S 27%"}, {"frequency_cm-1": 92, "symmetry": "B3u", "allowed_in": "infrared", "gruneisen_parameter": 2.1, "slope_cm-1_per_GPa": 7.0, "kinetic_energy_and_motion": "Bi 46%, S 30%, Sb 24%; stretches Bi–S"}, {"frequency_cm-1": 99, "symmetry": "B2g", "allowed_in": "Raman", "gruneisen_parameter": 0.5, "slope_cm-1_per_GPa": 1.8, "kinetic_energy_and_motion": "Sb 63%, S 19%, Bi 17%"}, {"frequency_cm-1": 108, "symmetry": "B2g", "allowed_in": "Raman", "gruneisen_parameter": 0.8, "slope_cm-1_per_GPa": 3.1, "kinetic_energy_and_motion": "Bi 56%, Sb 30%"}, {"frequency_cm-1": 111, "symmetry": "Ag", "allowed_in": "Raman", "gruneisen_parameter": 0.9, "slope_cm-1_per_GPa": 3.7, "kinetic_energy_and_motion": "Bi 54%, Sb 29%, S 17%"}, {"frequency_cm-1": 117, "symmetry": "B2u", "allowed_in": "infrared", "gruneisen_parameter": 1.6, "slope_cm-1_per_GPa": 6.9, "kinetic_energy_and_motion": "S 78%; stretches Sb–S and Bi–S"}, {"frequency_cm-1": 119, "symmetry": "Au", "allowed_in": "neither Raman nor infrared", "gruneisen_parameter": 1.4, "slope_cm-1_per_GPa": 6.2, "kinetic_energy_and_motion": "S 81%; stretches Sb–S and Bi–S"}, {"frequency_cm-1": 125, "symmetry": "B3u", "allowed_in": "infrared", "gruneisen_parameter": 0.2, "slope_cm-1_per_GPa": 0.8, "kinetic_energy_and_motion": "S 71%, Sb 27%; stretches Bi–S"}, {"frequency_cm-1": 140, "symmetry": "B1u", "allowed_in": "infrared", "gruneisen_parameter": 1.0, "slope_cm-1_per_GPa": 5.1, "kinetic_energy_and_motion": "S 76%, Sb 24%; stretches Bi–S"}, {"frequency_cm-1": 155, "symmetry": "B2g", "allowed_in": "Raman", "gruneisen_parameter": 0.9, "slope_cm-1_per_GPa": 5.2, "kinetic_energy_and_motion": "S 89%; stretches Bi–S"}, {"frequency_cm-1": 168, "symmetry": "B1g", "allowed_in": "Raman", "gruneisen_parameter": 0.2, "slope_cm-1_per_GPa": 1.3, "kinetic_energy_and_motion": "S 97%; stretches Bi–S and Sb–S"}, {"frequency_cm-1": 170, "symmetry": "B3g", "allowed_in": "Raman", "gruneisen_parameter": 0.34, "slope_cm-1_per_GPa": 2.1, "kinetic_energy_and_motion": "S 97%; stretches Bi–S and Sb–S"}, {"frequency_cm-1": 176, "symmetry": "Ag", "allowed_in": "Raman", "gruneisen_parameter": 1.17, "slope_cm-1_per_GPa": 7.4, "kinetic_energy_and_motion": "S 82%; stretches Bi–S"}, {"frequency_cm-1": 177, "symmetry": "Ag", "allowed_in": "Raman", "gruneisen_parameter": 0.63, "slope_cm-1_per_GPa": 4.0, "kinetic_energy_and_motion": "S 96%; stretches Bi–S"}, {"frequency_cm-1": 188, "symmetry": "B2g", "allowed_in": "Raman", "gruneisen_parameter": 0.79, "slope_cm-1_per_GPa": 5.4, "kinetic_energy_and_motion": "S 91%; stretches Bi–S and Sb–S"}, {"frequency_cm-1": 193, "symmetry": "Au", "allowed_in": "neither Raman nor infrared", "gruneisen_parameter": 0.59, "slope_cm-1_per_GPa": 4.1, "kinetic_energy_and_motion": "S 96%; stretches Sb–S and Bi–S"}, {"frequency_cm-1": 193, "symmetry": "B1g", "allowed_in": "Raman", "gruneisen_parameter": 0.38, "slope_cm-1_per_GPa": 2.7, "kinetic_energy_and_motion": "S 93%; stretches Sb–S"}, {"frequency_cm-1": 195, "symmetry": "B2u", "allowed_in": "infrared", "gruneisen_parameter": 0.62, "slope_cm-1_per_GPa": 4.3, "kinetic_energy_and_motion": "S 97%; stretches Sb–S and Bi–S"}, {"frequency_cm-1": 196, "symmetry": "B3g", "allowed_in": "Raman", "gruneisen_parameter": 0.53, "slope_cm-1_per_GPa": 3.8, "kinetic_energy_and_motion": "S 94%; stretches Sb–S"}, {"frequency_cm-1": 199, "symmetry": "B3u", "allowed_in": "infrared", "gruneisen_parameter": 0.04, "slope_cm-1_per_GPa": 0.3, "kinetic_energy_and_motion": "S 87%; stretches Bi–S and Sb–S"}, {"frequency_cm-1": 205, "symmetry": "B1u", "allowed_in": "infrared", "gruneisen_parameter": 0.76, "slope_cm-1_per_GPa": 5.7, "kinetic_energy_and_motion": "S 86%; stretches Bi–S and Sb–S"}, {"frequency_cm-1": 220, "symmetry": "B2u", "allowed_in": "infrared", "gruneisen_parameter": 0.49, "slope_cm-1_per_GPa": 3.9, "kinetic_energy_and_motion": "S 97%; stretches Bi–S"}, {"frequency_cm-1": 221, "symmetry": "Au", "allowed_in": "neither Raman nor infrared", "gruneisen_parameter": 0.52, "slope_cm-1_per_GPa": 4.2, "kinetic_energy_and_motion": "S 97%; stretches Bi–S"}, {"frequency_cm-1": 222, "symmetry": "B1u", "allowed_in": "infrared", "gruneisen_parameter": 0.12, "slope_cm-1_per_GPa": 0.9, "kinetic_energy_and_motion": "S 98%; stretches Bi–S"}, {"frequency_cm-1": 224, "symmetry": "B3g", "allowed_in": "Raman", "gruneisen_parameter": 0.58, "slope_cm-1_per_GPa": 4.7, "kinetic_energy_and_motion": "S 98%; stretches Bi–S"}, {"frequency_cm-1": 226, "symmetry": "B1g", "allowed_in": "Raman", "gruneisen_parameter": 0.64, "slope_cm-1_per_GPa": 5.3, "kinetic_energy_and_motion": "S 98%; stretches Bi–S"}, {"frequency_cm-1": 226, "symmetry": "Ag", "allowed_in": "Raman", "gruneisen_parameter": -1.12, "slope_cm-1_per_GPa": -9.1, "kinetic_energy_and_motion": "S 89%; stretches Bi–S"}, {"frequency_cm-1": 228, "symmetry": "B3u", "allowed_in": "infrared", "gruneisen_parameter": 0.52, "slope_cm-1_per_GPa": 4.3, "kinetic_energy_and_motion": "S 99%; stretches Bi–S"}, {"frequency_cm-1": 247, "symmetry": "B1u", "allowed_in": "infrared", "gruneisen_parameter": -0.09, "slope_cm-1_per_GPa": -0.8, "kinetic_energy_and_motion": "S 83%; stretches Sb–S"}, {"frequency_cm-1": 256, "symmetry": "B2g", "allowed_in": "Raman", "gruneisen_parameter": -0.09, "slope_cm-1_per_GPa": -0.9, "kinetic_energy_and_motion": "S 94%; stretches Bi–S"}, {"frequency_cm-1": 256, "symmetry": "Ag", "allowed_in": "Raman", "gruneisen_parameter": -0.14, "slope_cm-1_per_GPa": -1.3, "kinetic_energy_and_motion": "S 96%; stretches Bi–S and Sb–S"}, {"frequency_cm-1": 259, "symmetry": "B3u", "allowed_in": "infrared", "gruneisen_parameter": 0.37, "slope_cm-1_per_GPa": 3.5, "kinetic_energy_and_motion": "S 77%, Sb 19%; stretches Sb–S"}, {"frequency_cm-1": 264, "symmetry": "B2g", "allowed_in": "Raman", "gruneisen_parameter": 0.36, "slope_cm-1_per_GPa": 3.5, "kinetic_energy_and_motion": "S 94%; stretches Sb–S and Bi–S"}, {"frequency_cm-1": 268, "symmetry": "B3u", "allowed_in": "infrared", "gruneisen_parameter": -0.18, "slope_cm-1_per_GPa": -1.7, "kinetic_energy_and_motion": "S 95%; stretches Bi–S and Sb–S"}, {"frequency_cm-1": 269, "symmetry": "Ag", "allowed_in": "Raman", "gruneisen_parameter": 0.31, "slope_cm-1_per_GPa": 3.0, "kinetic_energy_and_motion": "S 83%, Sb 16%; stretches Sb–S"}, {"frequency_cm-1": 283, "symmetry": "B2g", "allowed_in": "Raman", "gruneisen_parameter": 0.37, "slope_cm-1_per_GPa": 3.8, "kinetic_energy_and_motion": "S 82%"}, {"frequency_cm-1": 285, "symmetry": "B1u", "allowed_in": "infrared", "gruneisen_parameter": 0.34, "slope_cm-1_per_GPa": 3.5, "kinetic_energy_and_motion": "S 91%; stretches Bi–S"}, {"frequency_cm-1": 286, "symmetry": "B2g", "allowed_in": "Raman", "gruneisen_parameter": -0.48, "slope_cm-1_per_GPa": -5.0, "kinetic_energy_and_motion": "S 85%; stretches Sb–S"}, {"frequency_cm-1": 292, "symmetry": "Ag", "allowed_in": "Raman", "gruneisen_parameter": -0.05, "slope_cm-1_per_GPa": -0.6, "kinetic_energy_and_motion": "S 91%; stretches Sb–S and Bi–S"}, {"frequency_cm-1": 302, "symmetry": "B1u", "allowed_in": "infrared", "gruneisen_parameter": -0.66, "slope_cm-1_per_GPa": -7.2, "kinetic_energy_and_motion": "S 82%, Sb 18%; stretches Sb–S"}, {"frequency_cm-1": 311, "symmetry": "B3u", "allowed_in": "infrared", "gruneisen_parameter": -0.4, "slope_cm-1_per_GPa": -4.5, "kinetic_energy_and_motion": "S 84%; stretches Sb–S"}], "bulk_modulus_GPa": 28, "percent_change_of_axes_for_1_percent_of_volume": {"a": 0.16, "b": 0.11, "c": 0.73}}, "ground_state": {"method": "r²SCAN+rVV10", "program": "dft", "energy_above_hull_meV_per_atom": 25, "magnetic_order": "none"}, "notes_on_the_results": {"notes": ["The lowest frequency is too near zero to tell whether the crystal would distort, since for such a vibration a real one under 20 cm⁻¹ can't be told from an imaginary one.", "A separate calculation of its harmonic spectrum, by frozen waves, found no imaginary mode at its own wavevectors.", "The remaining notes are on the crystal's structure and ground state.", "Another structure of this formula, one from the Materials Project in space group Pnma too but with its atoms arranged differently, lies 23 meV per atom below the crystal."]}, "run_times": {"this_property": ["r²SCAN+rVV10 relaxation in a fixed cell, 8 runs (20 atoms, 84 k-points): from 13 s (1 step) to 41 s (7 steps) on 16 vCPUs, summing to 4.1 min.", "r²SCAN+rVV10 finite-difference Γ-point phonons with their ground state, 2 runs (20 atoms, 32 k-points): 1.9 to 2.3 min each on 16 vCPUs (AMD EPYC).", "r²SCAN+rVV10 finite-difference Γ-point phonons with their ground state (20 atoms, 32 k-points): 2.4 min on 16 vCPUs (AMD EPYC).", "Together these used 2.8 vCPU-hours."]}}